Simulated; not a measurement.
{"series": "Na on In's site in ordered InGaZnO4, at each charge, as a scatterer of heat", "what_changes": "the charge", "about": "These values are gathered from the members' own records, and the series may have further members that aren't given here. A pair of members is compared in the methods that have both. The methods disagree on it if two put it in opposite orders, each by more than any stated margin, and it's otherwise too close to tell if one is within that margin. Signs are counted likewise. A percentage is null where the mean size is within the margin. Agreement between methods doesn't show that they're right.", "quantities": [{"quantity": "the thermal resistivity that 1e20 defects per cm³ add at 300 K, in m K/kW", "methods_and_checks": ["Each value is from VASP's force constants in that method, our T-matrix for one defect, and phono3py's Boltzmann equation, with our own sum over the three lowest branches. HSE06 and PBEsol take part of their force constants from r²SCAN, so the three aren't independent. Scattering by free carriers is left out, and for dopants that give them the measured added resistivity is typically four times r²SCAN's. For other impurities r²SCAN's is typically off by a factor of 1.6, either way. Both missed our pass mark of 1.5. Defects nearly always lower the conductivity, so the tally of signs says little here."], "members": [{"member": "a charge of 0", "r²SCAN": 19.1, "HSE06": 16.9, "PBEsol": 20.7}, {"member": "a charge of −2", "r²SCAN": 6.92, "HSE06": 6.55, "PBEsol": 7.12}], "agreement": {"all methods": {"on_each_member's_sign": {"agree": 2, "disagree": 0}, "on_each_pair's_order": {"agree": 1, "disagree": 0}}, "HSE06 against r²SCAN": {"on_each_member's_sign": {"agree": 2, "disagree": 0}, "on_each_pair's_order": {"agree": 1, "disagree": 0}, "mean_difference": -1.29, "mean_absolute_difference_as_percent_of_the_mean_size": 9.9, "mean_absolute_difference_in_changes_between_members_as_percent_of_their_mean_size": 15.0}, "PBEsol against r²SCAN": {"on_each_member's_sign": {"agree": 2, "disagree": 0}, "on_each_pair's_order": {"agree": 1, "disagree": 0}, "mean_difference": 0.9, "mean_absolute_difference_as_percent_of_the_mean_size": 6.9, "mean_absolute_difference_in_changes_between_members_as_percent_of_their_mean_size": 11.5}}}, {"quantity": "the fall in the conductivity, as a mean over directions, at 300 K with 1e20 defects per cm³, in per cent", "methods_and_checks": ["Each value is from VASP's force constants in that method, our T-matrix for one defect, and phono3py's Boltzmann equation, with our own sum over the three lowest branches. HSE06 and PBEsol take part of their force constants from r²SCAN, so the three aren't independent. Scattering by free carriers is left out, and for dopants that give them the measured added resistivity is typically four times r²SCAN's. For other impurities r²SCAN's is typically off by a factor of 1.6, either way. Both missed our pass mark of 1.5. Defects nearly always lower the conductivity, so the tally of signs says little here."], "members": [{"member": "a charge of 0", "r²SCAN": 32.0, "HSE06": 30.1, "PBEsol": 32.6}, {"member": "a charge of −2", "r²SCAN": 14.6, "HSE06": 14.3, "PBEsol": 14.2}], "agreement": {"margin": 1.0, "all methods": {"on_each_member's_sign": {"agree": 2, "disagree": 0}, "on_each_pair's_order": {"agree": 1, "disagree": 0}}, "HSE06 against r²SCAN": {"on_each_member's_sign": {"agree": 2, "disagree": 0}, "on_each_pair's_order": {"agree": 1, "disagree": 0}, "mean_difference": -1.1, "mean_absolute_difference_as_percent_of_the_mean_size": 4.7, "mean_absolute_difference_in_changes_between_members_as_percent_of_their_mean_size": 9.2}, "PBEsol against r²SCAN": {"on_each_member's_sign": {"agree": 2, "disagree": 0}, "on_each_pair's_order": {"agree": 1, "disagree": 0}, "mean_difference": 0.1, "mean_absolute_difference_as_percent_of_the_mean_size": 2.1, "mean_absolute_difference_in_changes_between_members_as_percent_of_their_mean_size": 5.7}}}, {"quantity": "the guest's mean stiffness against being moved alone, as a change in per cent from that of the atom that it replaces", "methods_and_checks": ["Each value is from VASP's force constants in that method, our T-matrix for one defect, and phono3py's Boltzmann equation, with our own sum over the three lowest branches. HSE06 and PBEsol take part of their force constants from r²SCAN, so the three aren't independent. Scattering by free carriers is left out, and for dopants that give them the measured added resistivity is typically four times r²SCAN's. For other impurities r²SCAN's is typically off by a factor of 1.6, either way. Both missed our pass mark of 1.5."], "members": [{"member": "a charge of 0", "r²SCAN": -59.0, "HSE06": -61.0, "PBEsol": -60.0}, {"member": "a charge of −2", "r²SCAN": -70.0, "HSE06": -71.0, "PBEsol": -70.0}], "agreement": {"margin": 2.0, "all methods": {"on_each_member's_sign": {"agree": 2, "disagree": 0}, "on_each_pair's_order": {"agree": 1, "disagree": 0}}, "HSE06 against r²SCAN": {"on_each_member's_sign": {"agree": 2, "disagree": 0}, "on_each_pair's_order": {"agree": 1, "disagree": 0}, "mean_difference": -1.5, "mean_absolute_difference_as_percent_of_the_mean_size": 2.3, "mean_absolute_difference_in_changes_between_members_as_percent_of_their_mean_size": 9.1}, "PBEsol against r²SCAN": {"on_each_member's_sign": {"agree": 2, "disagree": 0}, "on_each_pair's_order": {"agree": 1, "disagree": 0}, "mean_difference": -0.5, "mean_absolute_difference_as_percent_of_the_mean_size": 0.8, "mean_absolute_difference_in_changes_between_members_as_percent_of_their_mean_size": 9.1}}}]}